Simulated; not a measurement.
{"formula": "Y3PtAu2", "space_group": "P4/mmm", "property": "Mössbauer parameters", "of": {"nucleus": "197Au"}, "method": {"name": "r²SCAN", "program": "dft", "known_error": "Those of linear gold(I) were 11 to 38% too small, and those of square-planar gold(III) up to 1.9 mm/s off, most of all where the measured one is near zero."}, "notes": ["Spin–orbit coupling is left out, which can move the gradients at and beside Pt and Au. In our tests it moved some heavy elements' by next to nothing, and Bi's in Bi₂Se₃ by over half.", "The line was fitted to shifts from −1.47 to +2.45 mm/s, so one outside that range may be further off."], "caution": "Some of these results are doubtful; see the notes after them.", "structure": {"cell": {"a": 3.545, "c": 10.692}, "sites": [["Y", "1a", 0, 0, 0], ["Y", "2g", 0, 0, 0.3412], ["Pt", "1d", 0.5, 0.5, 0.5], ["Au", "2h", 0.5, 0.5, 0.1686]], "relaxed_in": "r²SCAN", "starting_structure": "a calculated one from the Alexandria database"}, "values": {"sites": {"Au": {"isomer_shift_mm_per_s": null, "quadrupole_splitting_mm_per_s": 0.05}}}, "ground_state": {"method": "r²SCAN", "program": "dft", "energy_above_hull_meV_per_atom": 58, "magnetic_order": "none"}, "notes_on_the_results": {"notes": ["The parameters are for atoms at rest. Velocities are for the γ ray of 77.3 keV. The splitting has the sign of eQVzz, for the ground level's tabulated quadrupole moment Q of +547 mb (Stone, IAEA, INDC(NDS)-0833, 2021).", "At Au the isomer shift comes out as +6.01 mm/s.", "At Au, a coarser mesh of k-points changes the quadrupole splitting by 0.02 mm/s.", "So its gradient, in 10²¹ V/m², isn't given as a value: Vzz = +0.45 along c and η = 0.", "By Löwdin's projections in the DFT code, Au's d orbitals hold 9.60 electrons, and dxy + dx²−y² − (dxz + dyz)/2 − dz² is 0.00, with z along the axis of Vzz. These counts move charge from anions to cations, so they compare only between sites with like neighbours, and to about 0.03 electron. A positive imbalance makes Vzz more positive, but uneven p orbitals, which aren't counted, often outweigh it.", "The isomer shift is against a source in Pt, from the density at the nucleus by a straight line that is fitted to the measured shifts of 12 sites. It misses those by nearly a fifth of their range, so the shift isn't given as a value."]}, "run_times": {"this_property": ["r²SCAN single point with electric field gradients (6 atoms, 2,890 k-points): 38 s on 4 vCPUs (Intel Xeon).", "r²SCAN single point with electric field gradients on a coarser k-mesh as a check (6 atoms, 1,296 k-points): 42 s on 4 vCPUs (Intel Xeon).", "r²SCAN single point (6 atoms, 726 k-points): 16 s on 4 vCPUs (AMD EPYC).", "Together these used 6.4 vCPU-minutes."]}}